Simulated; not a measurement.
{"formula": "LiN3O4·2H2O", "space_group": "C2/c", "property": "orbital make-up of the electronic states", "method": {"name": "r²SCAN+rVV10, with Löwdin's projections of the states", "program": "our DFT code", "known_error": "In our tests on 61 crystals, our DFT code and VASP agreed within 0.05 eV on a centre and 1 point on a share nine times in ten, but another choice of orbitals often changes a share by 10 to 60% of itself, and typically moves a centre by 0.1 eV, or by 0.3 for an early metal's d and 0.7 for a metal's p."}, "notes": ["Our DFT code projects the states on free atoms' orbitals, made orthogonal by Löwdin's method, and our own script averages over energy, so counts and shares are approximate.", "A shell's centre is the mean energy of the middle 80% of its filled states, over all its element's atoms, and its marks are the means around their 10% and 90% points. Its count includes its share of the bonds, so a formally empty shell has one too.", "What a shell has below the lowest energy that is counted, as in the 2s bands of N, O and F, is left out, so its count can be short.", "Energies are from the valence-band top, and states are counted down to −12 eV. A shell may have gaps between its marks, so its centre is a mean and needn't be a level. Weight in a distant band can pull a mark far out, and the centre too.", "The shares of the highest filled and the lowest empty state are means over any states that are degenerate with them. Those within 0.3 eV can differ, since a flatter band nearby can outweigh that state.", "The rest of the states lies in shells that aren't named, such as most elements' outer s, or in no orbital, as between the atoms. Most metals' empty p shells aren't projected on, so their neighbours' counts and shares take in part of that weight.", "The remaining notes are on the crystal's structure and ground state.", "The gap in r²SCAN+rVV10 is typically 20 to 30% too narrow, by our tests."], "values": {"filled_shells": {"N 2p": {"electrons_per_atom": 2.2, "centre_eV": -4.84, "lower_mark_eV": -8.1, "upper_mark_eV": -0.3}, "H 1s": {"electrons_per_atom": 0.4, "centre_eV": -5.79, "lower_mark_eV": -7.4, "upper_mark_eV": -3.1}, "O 2p": {"electrons_per_atom": 4.6, "centre_eV": -2.59, "lower_mark_eV": -7.2, "upper_mark_eV": -0.2}}, "shares_within_0.3_eV_of_the_valence_band_top_percent": {"O 2p": 82, "N 2p": 15, "the rest": 3}, "shares_within_0.3_eV_of_the_conduction_band_bottom_percent": {"O 2p": 59, "N 2p": 39, "the rest": 2}, "shares_of_the_highest_filled_state_percent": {"O 2p": 68, "N 2p": 31, "the rest": 1}, "shares_of_the_lowest_empty_state_percent": {"O 2p": 58, "N 2p": 38, "the rest": 3}}, "structure": {"cell": {"a": 12.435, "b": 7.613, "c": 6.027, "beta": 115.38}, "sites": [["Li", "4e", 0, 0.0711, 0.25], ["N", "4e", 0, 0.5329, 0.25], ["N", "8f", 0.0975, 0.44, 0.2683], ["H", "8f", 0.1163, 0.2119, 0.7306], ["H", "8f", 0.1815, 0.0505, 0.695], ["O", "8f", 0.1031, 0.0916, 0.6717], ["O", "8f", 0.106, 0.2808, 0.2553], ["O", "8f", 0.1805, 0.4578, 0.7941]], "relaxed_in": "r²SCAN+rVV10", "starting_structure": "a measured one from the Crystallography Open Database"}, "ground_state": {"method": "r²SCAN+rVV10", "program": "our DFT code", "energy_above_hull_meV_per_atom": 154, "magnetic_order": "none"}, "notes_on_the_results": {"notes": ["The remaining notes are on the crystal's structure and ground state.", "Its volume ends 7% smaller than in the measured structure from which it began. The calculation leaves out thermal and zero-point expansion."]}, "run_times": {"this_property": ["Our DFT code, r²SCAN+rVV10 single point with density of states (28 atoms, 80 k-points, 810-point k-mesh for the density of states): 31 s on 16 vCPUs (AMD EPYC)."]}}